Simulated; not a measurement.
{"conductor": "CoSi2 (fluorite)", "boundary": "Σ7 (111) twist boundary", "disorientation_deg": 38.2, "series": ["The resistance of grain boundaries in CoSi2 (fluorite): twist on (111)", "The resistance of the Σ7 (111) twist boundary in cubic conductors"], "method": "Landauer transmission at zero bias between two semi-infinite perfect crystals, from plane-wave PAW DFT in our DFT code, in r²SCAN, PBEsol and LAK (the meta-GGA of Lebeda, Aschebrock and Kümmel), all on one structure. The junction's potential comes from a slab of 336 atoms, with about 15 Å or more of each crystal, k-points that span 57 Å or more, Fermi–Dirac occupations at 300 K and no search for lower electronic states. Each crystal's potential comes from a bulk run of its own. The plane waves fade out smoothly around 510 eV in r²SCAN, 390 eV in PBEsol and 570 eV in LAK. The conductance per area, G, is averaged over the electrons' energies at 300 K, with the atoms at rest, and is summed over 297 inequivalent k-points in r²SCAN, which the program refined. With G₁ and G₂ the perfect crystals' ballistic conductances, the specific resistance is 1/G − (1/G₁ + 1/G₂)/2, a formula that takes the arriving electrons' directions to be randomised. 1 fΩ m² is 10⁻¹⁵ Ω m². In r²SCAN, PBEsol and LAK we left out the program's second self-consistent run, at 300 K and on refined k-points.", "structure_found_by": "The clean boundary is flat, ordered and at 0 K. 2,828 trials on interatomic potentials, ranked by the learned potential PET-MAD, proposed its forms, at the crystal's own composition. r²SCAN relaxed the best in a periodic bicrystal, whose boundaries are about 12 Å apart, and this is the lowest that ended soundly, or the simplest that ties with it. It was then set between two perfect crystals at r²SCAN's lattice, which were held at the offset of that bicrystal's grains, and r²SCAN relaxed the 18 Å between them again, in a slab with about 7 Å or more of each.", "tests": "On 15 ordered grain boundaries in 11 conductors, 25 Å of each crystal in the slab changed the resistance by at most 0.5%. Relaxing a region about 10 Å thicker around each of those boundaries changed its resistance by at most 2%. As a second code, SIESTA with TBtrans repeated 200 of our smaller ordered boundaries in PBEsol, on the same structures and by the same formula. Of those, 95 had a guest, and 183 were drawn at random. It gave no result on 2 more. Our DFT code's whole resistance differed from SIESTA's by a median 1.3%, and by at most 20%.", "lab_check": "We found no usable measurement of the resistance of a boundary or fault in such a compound. On elemental metals' clean boundaries this method missed its lab check, as in earlier studies, since real polycrystals resisted up to several times as much.", "results": {"r²SCAN": {"specific_resistance_fOhm_m2": 1.96, "conductance_per_fOhm_m2": 0.3149, "perfect_crystal's_ballistic_conductance_per_fOhm_m2": 0.826, "percent_of_channels_reflected": 61.9, "percent_that_must_reflect_for_want_of_a_channel_at_the_same_wavevector_of_this_cell": 3.0, "program's_estimate_of_the_k_sum's_error_in_the_conductance_percent": 0.4}, "PBEsol": {"specific_resistance_fOhm_m2": 1.81, "conductance_per_fOhm_m2": 0.332, "perfect_crystal's_ballistic_conductance_per_fOhm_m2": 0.834, "percent_of_channels_reflected": 60.2, "percent_that_must_reflect_for_want_of_a_channel_at_the_same_wavevector_of_this_cell": 3.0, "program's_estimate_of_the_k_sum's_error_in_the_conductance_percent": 0.5}, "LAK": {"specific_resistance_fOhm_m2": 2.1, "conductance_per_fOhm_m2": 0.301, "perfect_crystal's_ballistic_conductance_per_fOhm_m2": 0.818, "percent_of_channels_reflected": 63.2, "percent_that_must_reflect_for_want_of_a_channel_at_the_same_wavevector_of_this_cell": 3.0, "program's_estimate_of_the_k_sum's_error_in_the_conductance_percent": 0.5}}, "range_across_methods_as_percent_of_their_mean": 14.7, "resistivity_that_one_such_boundary_across_a_line_every_10_nm_would_add_uOhm_cm": {"r²SCAN": 19.6, "PBEsol": 18.1, "LAK": 21.0}, "copper_calculated_likewise": {"boundary": "Σ5 (210)[001] symmetric tilt boundary", "specific_resistance_fOhm_m2": {"r²SCAN": 0.142, "PBEsol": 0.14, "LAK": 0.146}, "this_boundary's_over_that": {"r²SCAN": 14, "PBEsol": 13, "LAK": 14}}, "the_boundary": {"about": "In r²SCAN, for the clean boundary in the periodic bicrystal. A bond joins unlike atoms within 2.88 Å. An atom is disturbed if its neighbours lie, as a root mean square, over a tenth of the shortest bond from their places in either grain.", "lattice_constants_A": [5.316, 5.316, 5.316], "energy_J_m2": 1.186, "excess_volume_A3_per_A2": -0.06, "repeat's_area_A2": 85.6, "the_boundary's_plane_is": "no mirror or glide plane", "disturbed_atoms_per_nm2": 49.0, "net_bonds_missing_per_nm2": 0.0, "shortest_distances_A": {"bicrystal": {"Co–Co": 2.76, "Co–Si": 2.19, "Si–Si": 2.25}, "bulk": {"Co–Co": 3.76, "Co–Si": 2.3, "Si–Si": 2.66}}}, "its_electrons": {"method": "r²SCAN", "percent_reflected_at_0.15_eV_below_the_Fermi_level_at_it_and_0.15_eV_above": [62, 62, 62], "least_and_most_Bader_charge_e": {"between_the_crystals": {"Si": [0.34, 0.65], "Co": [-1.34, -0.82]}, "in_the_lower_crystal": {"Si": 0.57, "Co": -1.16}}}, "structure": {"repeat_in_the_plane_A": [[9.9445, 0.0, 0.0], [4.9722, 8.6122, 0.0]], "lower_crystal": {"fills_the_heights_below_A": 3.038, "vectors_A": [[0.7103, -3.6909, 0.0], [3.5516, -1.2303, 0.0], [1.4206, -1.6404, 3.0689]], "atoms_A": [["Co", 9.589, 4.716, -1.565], ["Si", 9.589, 4.716, 0.736], ["Si", 9.589, 4.716, 5.34]]}, "atoms_between_A": [["Si", 11.013, 3.075, 3.812], ["Si", 4.618, 1.845, 3.811], ["Si", 8.176, 0.619, 3.814], ["Si", 6.75, 7.989, 3.814], ["Si", 10.3, 6.768, 3.812], ["Si", 3.901, 5.539, 3.814], ["Si", 7.459, 4.303, 3.812], ["Co", 2.488, 1.43, 4.567], ["Co", 6.043, 0.207, 4.567], ["Co", 4.618, 7.586, 4.582], ["Co", 8.175, 6.345, 4.577], ["Co", 11.71, 5.127, 4.577], ["Co", 5.324, 3.897, 4.566], ["Co", 8.887, 2.674, 4.577], ["Si", 9.591, 4.715, 5.394], ["Si", 3.193, 3.486, 5.338], ["Si", 6.753, 2.259, 5.339], ["Si", 10.302, 1.028, 5.352], ["Si", 8.882, 8.401, 5.338], ["Si", 12.428, 7.176, 5.352], ["Si", 6.042, 5.942, 5.351], ["Si", 5.326, 3.895, 6.86], ["Si", 2.489, 1.431, 6.859], ["Si", 6.042, 0.207, 6.859], ["Si", 8.887, 2.682, 6.874], ["Si", 4.619, 7.586, 6.877], ["Si", 8.184, 6.341, 6.874], ["Si", 11.704, 5.122, 6.874], ["Co", 3.186, 3.487, 7.638], ["Co", 6.759, 2.264, 7.64], ["Co", 8.886, 8.393, 7.639], ["Co", 10.303, 1.044, 7.666], ["Co", 6.057, 5.933, 7.664], ["Co", 12.415, 7.168, 7.665], ["Co", 9.592, 4.715, 7.754], ["Si", 6.751, 7.995, 8.388], ["Si", 3.909, 5.535, 8.388], ["Si", 8.171, 0.614, 8.392], ["Si", 4.619, 1.844, 8.385], ["Si", 11.031, 3.08, 8.48], ["Si", 7.457, 4.286, 8.48], ["Si", 10.288, 6.778, 8.48], ["Si", 3.214, 3.498, 9.891], ["Si", 6.756, 2.234, 9.893], ["Si", 10.318, 1.022, 9.91], ["Si", 6.034, 5.931, 9.908], ["Si", 8.863, 8.41, 9.892], ["Si", 12.427, 7.19, 9.909], ["Si", 9.593, 4.715, 10.03], ["Co", 3.961, 5.529, 10.697], ["Co", 6.732, 8.041, 10.699], ["Co", 8.139, 0.573, 10.707], ["Co", 4.619, 1.843, 10.698], ["Co", 11.141, 3.12, 10.939], ["Co", 7.441, 4.171, 10.94], ["Co", 10.2, 6.851, 10.941], ["Si", 11.731, 5.317, 11.263], ["Si", 9.048, 2.563, 11.262], ["Si", 8.003, 6.264, 11.264], ["Si", 2.573, 1.383, 11.357], ["Si", 5.246, 3.846, 11.357], ["Si", 6.04, 0.301, 11.362], ["Si", 4.622, 7.584, 11.41], ["Si", 4.626, 1.84, 13.018], ["Si", 12.527, 8.039, 13.067], ["Si", 1.076, 0.511, 13.071], ["Si", 5.252, 5.578, 13.071], ["Si", 11.737, 4.109, 13.164], ["Si", 8.009, 3.163, 13.166], ["Si", 9.052, 6.863, 13.165], ["Co", 11.146, 6.305, 13.487], ["Co", 10.205, 2.575, 13.489], ["Co", 7.445, 5.255, 13.489], ["Co", 4.628, 7.58, 13.73], ["Co", 6.74, 1.381, 13.721], ["Co", 3.967, 3.896, 13.73], ["Co", 3.176, 0.241, 13.732], ["Si", 9.6, 4.711, 14.399], ["Si", 10.327, 8.403, 14.519], ["Si", 13.165, 5.927, 14.536], ["Si", 6.039, 3.492, 14.519], ["Si", 2.488, 2.236, 14.52], ["Si", 8.87, 1.013, 14.535], ["Si", 6.763, 7.191, 14.537], ["Si", 11.039, 6.345, 15.948], ["Si", 10.296, 2.647, 15.948], ["Si", 7.465, 5.139, 15.948], ["Si", 4.628, 7.58, 16.043], ["Si", 6.76, 1.429, 16.036], ["Si", 3.208, 0.199, 16.04], ["Si", 3.917, 3.89, 16.04], ["Co", 9.6, 4.71, 16.675], ["Co", 10.313, 8.381, 16.763], ["Co", 2.479, 2.258, 16.764], ["Co", 6.066, 3.49, 16.762], ["Co", 13.139, 5.938, 16.789], ["Co", 8.894, 1.031, 16.788], ["Co", 6.768, 7.161, 16.79], ["Si", 8.897, 6.743, 17.554], ["Si", 11.713, 4.303, 17.554], ["Si", 4.629, 1.839, 17.551], ["Si", 8.193, 3.083, 17.554], ["Si", 12.444, 7.994, 17.569], ["Si", 5.335, 5.529, 17.569], ["Si", 1.079, 0.606, 17.569], ["Si", 10.314, 8.396, 19.077], ["Si", 8.893, 1.023, 19.089], ["Si", 2.494, 2.249, 19.077], ["Si", 6.053, 3.482, 19.076], ["Si", 9.601, 4.709, 19.034], ["Si", 13.148, 5.939, 19.09], ["Si", 6.763, 7.166, 19.09], ["Co", 12.444, 7.995, 19.861], ["Co", 1.082, 0.605, 19.862], ["Co", 4.63, 1.838, 19.846], ["Co", 8.186, 3.079, 19.851], ["Co", 11.721, 4.298, 19.851], ["Co", 5.335, 5.527, 19.861], ["Co", 8.898, 6.751, 19.851], ["Si", 3.215, 0.194, 20.614], ["Si", 6.761, 1.436, 20.614], ["Si", 10.311, 2.657, 20.616], ["Si", 3.912, 3.886, 20.614], ["Si", 7.47, 5.121, 20.616], ["Si", 11.025, 6.349, 20.616], ["Si", 4.63, 7.58, 20.617]], "upper_crystal": {"fills_the_heights_above_A": 21.39, "vectors_A": [[2.8413, -2.4606, 0.0], [3.5516, 1.2303, 0.0], [2.131, -0.4101, 3.0689]], "atoms_A": [["Co", 1.079, 0.607, 10.649], ["Si", 1.079, 0.607, 12.95], ["Si", 1.079, 0.607, 17.554]]}}, "run_times": ["r²SCAN relaxation between two leads, in our DFT code (224 atoms): 17 s on one H100.", "r²SCAN transmission in our DFT code (336 atoms): 337 s on one H100.", "PBEsol transmission in our DFT code (336 atoms): 220 s on one H100.", "LAK transmission in our DFT code (336 atoms): 402 s on one H100."]}